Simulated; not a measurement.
{"formula": "Ra3PoSe2", "space_group": "P-3m1", "property": "orbital make-up of the electronic states", "method": {"name": "r²SCAN+rVV10, with Löwdin's projections of the states", "program": "our DFT code", "known_error": "In our tests on 61 crystals, our DFT code and VASP agreed within 0.05 eV on a centre and 1 point on a share nine times in ten, but another choice of orbitals often changes a share by 10 to 60% of itself, and typically moves a centre by 0.1 eV, or by 0.3 for an early metal's d and 0.7 for a metal's p."}, "notes": ["Our DFT code projects the states on free atoms' orbitals, made orthogonal by Löwdin's method, and our own script averages over energy, so counts and shares are approximate.", "A shell's centre is the mean energy of the middle 80% of its filled states, over all its element's atoms, and its marks are the means around their 10% and 90% points. Its count includes its share of the bonds, so a formally empty shell has one too.", "Energies are from the valence-band top, and states are counted down to −17 eV. A shell may have gaps between its marks, so its centre is a mean and needn't be a level. Weight in a distant band can pull a mark far out, and the centre too.", "The shares of the highest filled and the lowest empty state are means over any states that are degenerate with them. Those within 0.3 eV can differ, since a flatter band nearby can outweigh that state.", "The rest of the states lies in shells that aren't named, such as most elements' outer s, or in no orbital, as between the atoms. Most metals' empty p shells aren't projected on, so their neighbours' counts and shares take in part of that weight.", "The empty d shell of Ra is projected on for the shares, and not for the counts.", "The d shell of Ra is wide enough to take in part of the neighbours' states, so its weight in the filled states can be too high.", "These states are calculated without spin–orbit coupling, which would split Po 6p and Se 4p.", "The remaining notes are on the crystal's structure and ground state.", "Nearly all the compounds of Po and Ra from which the hull is built are copies of like elements' compounds, so a missing competing phase is likelier than usual.", "Without spin–orbit coupling, the gap in r²SCAN+rVV10 of a compound of Pb, Bi or Po can be far wider than the real one, as it is in PbTe and Bi₂Te₃.", "With spin–orbit coupling a gap in r²SCAN+rVV10 is usually too narrow, so it needn't be nearer the real one than the gap without."], "structure": {"cell": {"a": 4.929, "c": 12.126}, "sites": [["Ra", "1a", 0, 0, 0], ["Ra", "2d", "1/3", "2/3", 0.3157], ["Po", "1b", 0, 0, 0.5], ["Se", "2d", "1/3", "2/3", 0.842]], "relaxed_in": "r²SCAN+rVV10", "starting_structure": "a guess, made by putting other elements into another crystal's structure, with its cell estimated from like compounds, by learned potentials and a fit to DFT's volumes"}, "values": {"filled_shells": {"Po 6p": {"electrons_per_atom": 5.4, "centre_eV": -0.71, "lower_mark_eV": -1.7, "upper_mark_eV": -0.2}, "Se 4p": {"electrons_per_atom": 5.5, "centre_eV": -1.36, "lower_mark_eV": -2.0, "upper_mark_eV": -0.8}}, "shares_within_0.3_eV_of_the_valence_band_top_percent": {"Po 6p": 76, "Ra 6d": 14, "Se 4p": 8, "the rest": 3}, "shares_within_0.3_eV_of_the_conduction_band_bottom_percent": {"Ra 6d": 96, "Se 4p": 1, "Po 6p": 1, "the rest": 2}, "shares_of_the_highest_filled_state_percent": {"Po 6p": 76, "Se 4p": 14, "Ra 6d": 8, "the rest": 2}, "shares_of_the_lowest_empty_state_percent": {"Ra 6d": 99, "the rest": 1}}, "ground_state": {"method": "r²SCAN+rVV10", "program": "our DFT code", "energy_above_hull_meV_per_atom": 17, "magnetic_order": "none"}, "run_times": {"this_property": ["Our DFT code, r²SCAN+rVV10 single point with density of states, 2 runs (6 atoms, 108 k-points, 845-point k-mesh for the density of states): 15 to 16 s each on 16 vCPUs.", "Of these, the runs added for the analysis of the shells (methods run: r²SCAN+rVV10) used 4.3 vCPU-minutes.", "Of these, the runs added for the analysis of the band edges (methods run: r²SCAN+rVV10) used 4.0 vCPU-minutes.", "A calculation may also rest on runs that weren't added for it."]}}